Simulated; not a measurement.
{"formula": "Au5In", "space_group": "R32", "property": "electric field gradients and quadrupole couplings", "method": {"name": "r²SCAN", "program": "dft", "known_error": "These runs use's own PAW data, which differ from the ground state's."}, "notes": ["The gradients are for atoms at rest. Vzz is the tensor's principal value of largest size. A coupling is the size of eQVzz/h, for the isotope's tabulated quadrupole moment Q (Stone, IAEA, INDC(NDS)-0833, 2021). A site's number counts its element's sites in the structure's order.", "Spin–orbit coupling is left out, which can move the gradients at and beside Au and In. In our tests it moved some heavy elements' by next to nothing, and Bi's in Bi₂Se₃ by over half."], "caution": "Some of these results are doubtful; see the notes after them.", "values": {"sites": {"Au1": {"Vzz_1e21_V_per_m2": -3.98, "asymmetry": 0.0, "Vzz_axis": "along c", "isotope": "197Au", "quadrupole_coupling_size_MHz": 52.7, "highest_NQR_line_MHz": 26.4}, "Au2": {"Vzz_1e21_V_per_m2": 8.11, "asymmetry": 0.22, "Vzz_axis": "at 75° to its shortest bond (to Au)", "isotope": "197Au", "quadrupole_coupling_size_MHz": 107, "highest_NQR_line_MHz": 54.1}, "In": {"Vzz_1e21_V_per_m2": 2.48, "asymmetry": 0.0, "isotope": "115In", "quadrupole_coupling_size_MHz": 46.3, "highest_NQR_line_MHz": 7.72}}}, "structure": {"cell": {"a": 5.071, "c": 14.601}, "sites": [["Au", "6c", 0, 0, 0.1682], ["Au", "9d", 0.6686, 0, 0], ["In", "3b", 0, 0, 0.5]], "relaxed_in": "r²SCAN", "starting_structure": "a calculated one, made by putting other elements into a structure from the Materials Project or the Crystallography Open Database and relaxing it with the learned potential PET-OMat"}, "ground_state": {"method": "r²SCAN", "program": "dft", "energy_above_hull_meV_per_atom": 0, "magnetic_order": "none"}, "notes_on_the_results": {"notes": ["At Au1, a coarser mesh of k-points changes the gradient by 7%.", "By Löwdin's projections in the DFT code, Au1's d orbitals hold 9.74 electrons, and dxy + dx²−y² − (dxz + dyz)/2 − dz² is −0.03, with z along the axis of Vzz; Au2's d orbitals hold 9.75 electrons, and dxy + dx²−y² − (dxz + dyz)/2 − dz² is +0.03, with z along the axis of Vzz. These counts move charge from anions to cations, so they compare only between sites with like neighbours, and to about 0.03 electron. A positive imbalance makes Vzz more positive, but uneven p orbitals, which aren't counted, often outweigh it.", "The gradient at Au1 and Au2 is less sure than the known error says. Those of linear gold(I) were 11 to 38% too small, and those of square-planar gold(III) up to 1.9 mm/s off, most of all where the measured one is near zero.", "At In, a coarser mesh of k-points may change the gradient by up to a quarter, or by 0.04 × 10²¹ V/m² where it is small."]}, "run_times": {"this_property": ["r²SCAN single point with electric field gradients (6 atoms, 3,584 k-points): 6.6 min on 4 vCPUs (Intel Xeon).", "r²SCAN single point with electric field gradients on a coarser k-mesh as a check (6 atoms, 2,000 k-points): 74 s on 4 vCPUs (Intel Xeon).", "r²SCAN single point (6 atoms, 800 k-points): 21 s on 4 vCPUs (AMD EPYC).", "Together these used 33 vCPU-minutes."]}}